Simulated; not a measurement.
{"formula": "SrSb2F12", "space_group": "P-1", "property": "spin–orbit splittings at the band edges", "method": {"name": "r²SCAN with spin–orbit coupling", "program": "dft", "known_error": "In our tests on 11 semiconductors with no atom heavier than tellurium, r²SCAN's split-off energies were typically 5% under the measured ones (in Carrier and Wei, arXiv:cond-mat/0403409), while its gaps are usually too narrow, and its spin splittings have had only one test against measurement (Sakano et al., arXiv:1205.3005)."}, "notes": ["The bands, and so the gap, were made self-consistent with spin–orbit coupling, with no atom moved.", "The crystal has an inversion, which with time reversal keeps every level twofold, so no band's spins are split.", "Coordinates of k are in the reciprocal axes of the conventional cell.", "The remaining notes are on the crystal's structure and ground state.", "The gap of a halide in r²SCAN+rVV10 is typically 25 to 35% too narrow, by our tests."], "caution": "The crystal's structure or ground state is in some doubt; see the notes after the results.", "structure": {"cell": {"a": 4.785, "b": 4.815, "c": 8.762, "alpha": 100.92, "beta": 91.37, "gamma": 97.77}, "sites": [["Sr", "1a", 0, 0, 0], ["Sb", "2i", 0.4113, 0.3062, 0.7246], ["F", "2i", 0.1704, 0.9541, 0.717], ["F", "2i", 0.1295, 0.4531, 0.8615], ["F", "2i", 0.2404, 0.4049, 0.555], ["F", "2i", 0.3559, 0.3358, 0.2115], ["F", "2i", 0.3041, 0.8594, 0.3832], ["F", "2i", 0.4425, 0.7946, 0.0872]], "relaxed_in": "r²SCAN+rVV10", "starting_structure": "a guess, made by putting other elements into another crystal's structure, and relaxing or resizing it with learned potentials"}, "values": {"r²SCAN_gap_without_the_coupling_eV": 5.77, "r²SCAN_gap_with_the_coupling_eV": 5.77, "valence_top_at": "zone-boundary point k = (0, 0, 0.5)", "conduction_bottom_at": "Γ", "valence_spin_splitting_meV": 0, "valence_spin_splitting_coefficient_α_eV_Å": 0, "conduction_spin_splitting_meV": 0, "conduction_spin_splitting_coefficient_α_eV_Å": 0}, "ground_state": {"method": "r²SCAN+rVV10", "program": "dft", "energy_above_hull_meV_per_atom": 0, "magnetic_order": "none"}, "notes_on_the_results": {"notes": ["Without the coupling, neither edge is a threefold level that lies clear of the other bands, so no split-off energy is given.", "The remaining notes are on the crystal's structure and ground state.", "The crystal's relaxation moved far from the starting structure."]}, "run_times": {"this_property": ["r²SCAN single point (15 atoms, 48 k-points): 12 s on 4 vCPUs (AMD EPYC).", "r²SCAN single point (15 atoms, 216 k-points): 10 s on 16 vCPUs (AMD EPYC).", "r²SCAN single point with band energies (15 atoms, 48 k-points, bands at 175 k-points): 14 s on 16 vCPUs (AMD EPYC).", "r²SCAN single point with band energies (15 atoms, 48 k-points, bands at 15 k-points): 13 s on 4 vCPUs (AMD EPYC).", "r²SCAN+SOC single point with band energies (15 atoms, 48 k-points, with a search for the band edges over many further k-points): 15 s on 16 vCPUs (AMD EPYC).", "Together these used 12 vCPU-minutes."]}}